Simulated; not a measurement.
{"formula": "Ti8AlC4", "space_group": "I4/m", "property": "shifts of the vibrations at Γ with pressure", "method": {"name": "harmonic modes at Γ, from force constants by perturbation theory in r²SCAN, in cells with 2% less and more volume, with the shape and atoms relaxed", "program": "The DFT code, with our own scripts for the modes and their slopes", "known_error": "In our only test on a metal, Sb, the slope was nearly twice the measured one, while in 14 insulators without moments, half of 62 measured slopes, all under 10 cm⁻¹ per GPa, were met within 0.4."}, "notes": ["A Grüneisen parameter is −d ln ν/d ln V, and a slope is that times the frequency over the bulk modulus, both at zero pressure and 0 K.", "In our tests, two codes' Grüneisen parameters differed by up to 0.15 for lines above 170 cm⁻¹, and mostly by up to 0.4 for those from 90 to 150, and none under 90 was compared. For a line near 90 cm⁻¹ that pressure softens fast, they were −5.9 and −4.4.", "In our tests on 20 non-magnetic metals in r²SCAN, 1.5 times the k-points along each axis changed the highest line's Grüneisen parameter by 3% or less in 18, and by 10 and 14% in the other two.", "The k-points can move a metal's low modes far: in our tests a denser mesh raised one by half in one metal, and made a large imaginary one real in another."], "caution": "Some of these results are doubtful; see the notes after them.", "values": {"highest_mode_slope_cm-1_per_GPa": 5.4, "highest_mode_gruneisen_parameter": 1.22, "least_gruneisen_parameter_of_modes_from_50_cm-1": -0.5, "modes": [{"frequency_cm-1": 118, "symmetry": "Bg", "allowed_in": "Raman", "gruneisen_parameter": -0.5, "slope_cm-1_per_GPa": -0.3, "kinetic_energy_and_motion": "Ti 100%"}, {"frequency_cm-1": 135, "symmetry": "Eu", "allowed_in": "infrared", "gruneisen_parameter": 1.2, "slope_cm-1_per_GPa": 1.1, "kinetic_energy_and_motion": "Ti 56%, Al 41%"}, {"frequency_cm-1": 167, "symmetry": "Bu", "allowed_in": "neither Raman nor infrared", "gruneisen_parameter": 0.8, "slope_cm-1_per_GPa": 0.9, "kinetic_energy_and_motion": "Ti 90%"}, {"frequency_cm-1": 207, "symmetry": "Au", "allowed_in": "infrared", "gruneisen_parameter": 2.23, "slope_cm-1_per_GPa": 3.0, "kinetic_energy_and_motion": "Al 87%"}, {"frequency_cm-1": 213, "symmetry": "Ag", "allowed_in": "Raman", "gruneisen_parameter": 1.47, "slope_cm-1_per_GPa": 2.0, "kinetic_energy_and_motion": "Ti 100%"}, {"frequency_cm-1": 223, "symmetry": "Eg", "allowed_in": "Raman", "gruneisen_parameter": 0.57, "slope_cm-1_per_GPa": 0.8, "kinetic_energy_and_motion": "Ti 92%"}, {"frequency_cm-1": 225, "symmetry": "Ag", "allowed_in": "Raman", "gruneisen_parameter": 0.93, "slope_cm-1_per_GPa": 1.4, "kinetic_energy_and_motion": "Ti 87%"}, {"frequency_cm-1": 232, "symmetry": "Bg", "allowed_in": "Raman", "gruneisen_parameter": 1.44, "slope_cm-1_per_GPa": 2.2, "kinetic_energy_and_motion": "Ti 93%"}, {"frequency_cm-1": 238, "symmetry": "Eu", "allowed_in": "infrared", "gruneisen_parameter": 1.37, "slope_cm-1_per_GPa": 2.1, "kinetic_energy_and_motion": "Ti 86%"}, {"frequency_cm-1": 251, "symmetry": "Eu", "allowed_in": "infrared", "gruneisen_parameter": 2.14, "slope_cm-1_per_GPa": 3.5, "kinetic_energy_and_motion": "Ti 56%, Al 41%"}, {"frequency_cm-1": 264, "symmetry": "Au", "allowed_in": "infrared", "gruneisen_parameter": 1.51, "slope_cm-1_per_GPa": 2.6, "kinetic_energy_and_motion": "Ti 93%"}, {"frequency_cm-1": 266, "symmetry": "Eg", "allowed_in": "Raman", "gruneisen_parameter": 0.87, "slope_cm-1_per_GPa": 1.5, "kinetic_energy_and_motion": "Ti 99%"}, {"frequency_cm-1": 281, "symmetry": "Bu", "allowed_in": "neither Raman nor infrared", "gruneisen_parameter": 0.94, "slope_cm-1_per_GPa": 1.7, "kinetic_energy_and_motion": "Ti 99%"}, {"frequency_cm-1": 286, "symmetry": "Ag", "allowed_in": "Raman", "gruneisen_parameter": 0.62, "slope_cm-1_per_GPa": 1.2, "kinetic_energy_and_motion": "Ti 100%"}, {"frequency_cm-1": 288, "symmetry": "Bg", "allowed_in": "Raman", "gruneisen_parameter": 0.37, "slope_cm-1_per_GPa": 0.7, "kinetic_energy_and_motion": "Ti 95%"}, {"frequency_cm-1": 325, "symmetry": "Ag", "allowed_in": "Raman", "gruneisen_parameter": 0.58, "slope_cm-1_per_GPa": 1.2, "kinetic_energy_and_motion": "Ti 96%"}, {"frequency_cm-1": 359, "symmetry": "Eu", "allowed_in": "infrared", "gruneisen_parameter": 1.0, "slope_cm-1_per_GPa": 2.3, "kinetic_energy_and_motion": "Ti 96%"}, {"frequency_cm-1": 372, "symmetry": "Bg", "allowed_in": "Raman", "gruneisen_parameter": 1.1, "slope_cm-1_per_GPa": 2.7, "kinetic_energy_and_motion": "Ti 97%"}, {"frequency_cm-1": 548, "symmetry": "Bg", "allowed_in": "Raman", "gruneisen_parameter": 1.05, "slope_cm-1_per_GPa": 3.7, "kinetic_energy_and_motion": "C 93%; stretches Ti–C"}, {"frequency_cm-1": 549, "symmetry": "Ag", "allowed_in": "Raman", "gruneisen_parameter": 1.07, "slope_cm-1_per_GPa": 3.8, "kinetic_energy_and_motion": "C 88%; stretches Ti–C"}, {"frequency_cm-1": 552, "symmetry": "Eu", "allowed_in": "infrared", "gruneisen_parameter": 0.93, "slope_cm-1_per_GPa": 3.3, "kinetic_energy_and_motion": "C 90%; stretches Ti–C"}, {"frequency_cm-1": 632, "symmetry": "Bu", "allowed_in": "neither Raman nor infrared", "gruneisen_parameter": 0.99, "slope_cm-1_per_GPa": 4.1, "kinetic_energy_and_motion": "C 88%; stretches Ti–C"}, {"frequency_cm-1": 654, "symmetry": "Eu", "allowed_in": "infrared", "gruneisen_parameter": 1.04, "slope_cm-1_per_GPa": 4.4, "kinetic_energy_and_motion": "C 87%; stretches Ti–C"}, {"frequency_cm-1": 657, "symmetry": "Eg", "allowed_in": "Raman", "gruneisen_parameter": 1.03, "slope_cm-1_per_GPa": 4.4, "kinetic_energy_and_motion": "C 92%; stretches Ti–C"}, {"frequency_cm-1": 664, "symmetry": "Bg", "allowed_in": "Raman", "gruneisen_parameter": 1.27, "slope_cm-1_per_GPa": 5.5, "kinetic_energy_and_motion": "C 92%; stretches Ti–C"}, {"frequency_cm-1": 666, "symmetry": "Au", "allowed_in": "infrared", "gruneisen_parameter": 0.99, "slope_cm-1_per_GPa": 4.3, "kinetic_energy_and_motion": "C 89%; stretches Ti–C"}, {"frequency_cm-1": 680, "symmetry": "Ag", "allowed_in": "Raman", "gruneisen_parameter": 1.22, "slope_cm-1_per_GPa": 5.4, "kinetic_energy_and_motion": "C 95%; stretches Ti–C"}], "bulk_modulus_GPa": 153, "percent_change_of_axes_for_1_percent_of_volume": {"a": 0.36, "c": 0.27}}, "structure": {"cell": {"a": 10.59, "c": 3.114}, "sites": [["Ti", "8h", 0.0417, 0.3416, 0], ["Ti", "8h", 0.3113, 0.3517, 0], ["Al", "2a", 0, 0, 0], ["C", "8h", 0.1548, 0.6764, 0]], "relaxed_in": "r²SCAN", "starting_structure": "a calculated one from the Alexandria database"}, "ground_state": {"method": "r²SCAN", "program": "dft", "energy_above_hull_meV_per_atom": 34, "magnetic_order": "none"}, "notes_on_the_results": {"notes": ["If it's really a metal, free electrons largely hide the infrared lines.", "A separate calculation of its harmonic spectrum, by frozen waves, found no imaginary mode at its own wavevectors."]}, "run_times": {"this_property": ["r²SCAN relaxation in a fixed cell, 5 runs (13 atoms, 625 k-points): from 5 s (1 step) to 24 s (3 steps) on 16 vCPUs, summing to 79 s.", "r²SCAN DFPT Γ-point phonons with their ground state, 3 runs (13 atoms, 625 k-points): 39 to 97 min each on 16 vCPUs, summing to 3.2 h.", "Together these used 52 vCPU-hours."]}}